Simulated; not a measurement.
{"formula": "La2Ag2O2TeSe", "space_group": "P4mm", "property": "point defect", "of": {"defect": "La vacancy", "site": ["La", "1a", 0, 0, 0.3555]}, "method": {"name": "DD-RSH-CAM supercell at one k-point, with the atoms held where r²SCAN left them after a search in PBEsol, and corrected for its size", "program": "VASP 6.6.1, with our DFT code for the band gap and the permittivities, and pydefect 0.10.1 for the correction"}, "notes": ["At a charge of −1 or above, the vacancy's holes can bond the anions around it in many ways. So further starting structures brought those anions together, or moved one towards the empty site. The most promising new structures, if any, were also relaxed in r²SCAN, and count where it finds them clearly lower. A still lower one isn't ruled out.", "Only the nearest neighbours are listed, so longer bonds may be left out.", "The remaining notes are on the crystal's structure and ground state.", "r²SCAN puts Cu's and Ag's filled d levels too high, so such a compound's gap is typically 0.6 to 1.1 eV too narrow, and can close.", "With spin–orbit coupling a gap in r²SCAN is usually too narrow, so it needn't be nearer the real one than the gap without."], "caution": "Some of these results are doubtful; see the notes after them.", "structure": {"cell": {"a": 4.183, "c": 9.701}, "sites": [["Ag", "2c", 0.5, 0, 0], ["La", "1a", 0, 0, 0.3555], ["La", "1b", 0.5, 0.5, 0.5995], ["O", "2c", 0.5, 0, 0.4788], ["Te", "1a", 0, 0, 0.7943], ["Se", "1b", 0.5, 0.5, 0.1888]], "relaxed_in": "r²SCAN", "starting_structure": "a calculated one from the Open Quantum Materials Database"}, "values": {"host_band_gap_eV": 2.36, "stable_charges": [1, -2, -3], "further_charges_may_be_stable": true, "transition_levels": [{"charges": "+1/-2", "above_valence_band_eV": 0.14, "below_conduction_band_eV": 2.22}, {"charges": "-2/-3", "above_valence_band_eV": 0.22, "below_conduction_band_eV": 2.14, "kind": "shallow acceptor"}]}, "ground_state": {"method": "r²SCAN", "program": "our DFT code", "energy_above_hull_meV_per_atom": 3, "magnetic_order": "none"}, "notes_on_the_results": {"notes": ["Charges from +1 to −3 were calculated, in a supercell of 64 atoms whose images lie 11.8 Å apart. There, at one mean-value k-point, away from Γ, VASP relaxed 26 defect structures with PBEsol, and then, with r²SCAN, the best at each charge that the defect held. A relaxation stops, often at its first step in the second functional, once it is predicted to gain under 4 meV more in the first or 8 meV in the second, and that gain is counted. One that runs out of steps may have up to 50 meV left. The size correction (after Kumagai and Oba) uses a static permittivity of 17 to 23 by axis. Of two sites it is on the one that is lowest at a charge of −3, by 0.15 eV in PBEsol. Its other charges were started only there, and on another site its levels may differ.", "VASP then ran DD-RSH-CAM on five of the defect's structures and on the perfect cell, with the atoms held. Those are the states that were stable in r²SCAN or might become so, and the hybrid hasn't tested any other charge. The valence-band top is the perfect cell's highest level, moved by r²SCAN's step from its k-point to the true top, and the gap of 2.4 eV is DD-RSH-CAM's by our DFT code. These values leave out spin–orbit coupling, which narrows the ground state's gap by 0.19 eV. DD-RSH-CAM's share of exact exchange falls from 100% at short range to 14% at long range, which is the inverse of the crystal's electronic permittivity, and is half way between at 0.4 Å.", "As the Fermi level rises through the gap, the defect's charge goes from +1 to −2, then −3. (+1/−2) lies 0.14 eV above the valence-band top and 2.22 eV below the conduction-band bottom. It takes more than one electron at once (negative U), and there the charge 0 lies 0.15 eV higher by a hydrogen-like estimate and −1 lies 0.04 eV higher by a hydrogen-like estimate. (−2/−3) is shallow: no deeper state of its hole was found, and a hydrogen-like model with a calculated band mass of 0.77 free-electron masses binds it by roughly 0.22 eV.", "Counting from the valence-band top, the study from r²SCAN's energies, in HSE06's gap of 2.0 eV, has (0/−1) shallow, about 0.025 eV from the valence-band top by a hydrogen-like model; (−1/−2) shallow, about 0.099 eV from the valence-band top by a hydrogen-like model; (−2/−3) shallow, about 0.22 eV from the valence-band top by a hydrogen-like model.", "At a charge of −3, its 4 nearest O (at first 2.41 Å away) move about 0.3 Å outwards. At a charge of +1, one Se atom nearby moves 2.5 Å towards the site, and then has 2 O at 1.82 Å.", "In DD-RSH-CAM some of the charge is in a band at a charge of −2, so that state is left out.", "At a charge of +1, DD-RSH-CAM leaves a force of 1.0 eV/Å, net of any in the perfect cell, on an atom, so that state might gain up to some tenths of an eV by relaxing.", "These further numbers aren't settled. A state at a charge of −2 isn't counted, since some of the charge is in a band. If it is counted, then by DD-RSH-CAM's own states, at +1, 0, −1, −2 and −3, (+1/−2) lies 0.05 eV above the valence-band top, and (−2/−3) lies 0.48 eV above the valence-band top. The energy of so spread a hole depends on the cell. At its one k-point, the perfect crystal's highest filled level lies 0.09 eV below the valence-band top, and the hole gains up to 0.23 eV by exchange with itself.", "A charge of 0 or −1 came out stable in r²SCAN, and here its energy is only an estimate, so the level that skips it may be false.", "A shallow level's depth isn't the hybrid's own, since the model takes its mass and permittivity from the study in r²SCAN. In our tests on nine oxides of Zn, Cd or main-group metals, DD-RSH-CAM's gap was always wider than the measured one, by 0.7 eV on average. So this gap may be too wide, and levels may lie nearer one edge or both than is given."], "on_the_method": {"known_error": "This sort of defect wasn't checked systematically, but donors' levels deeper than 0.1 eV were 0.4 eV from measured ones on average, and anion vacancies' 0.2 eV."}}, "run_times": {"this_property": ["Our DFT code, r²SCAN DFPT permittivity and Born charges with their ground state (8 atoms, 100 k-points, further k-points of its own for the field's response): 84 s on 4 vCPUs (AMD EPYC).", "Our DFT code, RPA@r²SCAN dielectric matrix at one q-point with its ground state (8 atoms, 4 k-points, 708 empty bands, 150 eV screening cutoff): 8 s on 16 vCPUs (AMD EPYC).", "Our DFT code, DD-RSH-CAM single point (8 atoms, 64 k-points): 40 s on 16 vCPUs (AMD EPYC).", "Our DFT code, DD-RSH-CAM's screened stand-in single point with band energies (8 atoms, 64 k-points, bands at 1 k-point): 59 s on 16 vCPUs (AMD EPYC).", "Our DFT code, r²SCAN single point (8 atoms, 64 k-points): 11 s on 4 vCPUs (AMD EPYC).", "Our DFT code, HSE06 single point with band energies (8 atoms, 64 k-points, bands at 1 k-point): 46 s on 16 vCPUs (AMD EPYC).", "Our DFT code, r²SCAN single point with band energies (8 atoms, 147 k-points, bands at 4 k-points): 12 s on 4 vCPUs (AMD EPYC).", "Our DFT code, r²SCAN DFPT Γ-point phonons, permittivity and Born charges with their ground state (8 atoms, 100 k-points, further k-points of its own for the field's response): 39 s on 16 vCPUs (AMD EPYC).", "pydefect, finite-size charge corrections, 32 runs: 2 s each on 4 vCPUs, summing to 64 s.", "Its runs, timed or not, include those on the perfect crystal, and the semilocal search for the defect's structures."]}}